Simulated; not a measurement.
{"material": "amorphous SiO₂/largely crystalline HfO₂ with an oxide layer of 50% Bi and 50% Rb", "family": "dipole layers between amorphous silica and largely crystalline hafnia", "design": {"dopant": "Rb", "codopant": "Bi", "share": 50}, "added_cations_1e14_per_cm2": {"Bi": 3.63, "Rb": 3.63}, "method": "Learned potentials made this structure. NEP89 quenched the two films, and PET-MAD relaxed them, and then, with every mass set to 25 u, melted the middle of the stack at 5000 K, held it at 3200 K for 4.5 ps, cooled it to 1400 K in 9 ps and then to 100 K, and relaxed it. r²SCAN at 500 eV (PAW, Γ point, dipole correction) then relaxed it for up to 12 steps, towards 0.12 eV/Å. Atoms tagged 0 stayed where the potentials put them, and those tagged 2 moved as one body. The undoped stacks' and crystalline oxides' values were calculated beforehand in the DFT code, with the same PAW files. A threshold shift is the vacuum step of a blank, which is the same stack with a layer of HfO₂, less this stack's.", "check_against_measurements": "This method missed its check: for six elements, differences between mean shifts were 0.32 V off, where 0.25 was allowed and predicting no change gives 0.44. That supports a large change's direction, and not its size. The other quantities are unchecked. No measured shift was compared for Bi. No measured shift was compared for Rb.", "limits": "There is no silicon channel, gate metal or fixed charge, and the layer was put at the interface by hand. The potentials have no explicit long-range electrostatics. PET-MAD's energies favour large dipoles more than r²SCAN's do, so it probably exaggerates differences between layers. The slab's free faces can set its gap. The melt's height is fixed by an assumed volume for each oxide, which the added thickness mostly repeats.", "note": "This is one small glass. Its step scatters from glass to glass by 0.6 to 1.2 V, depending on the layer, so only the mean of many is a prediction. A state's shares are as the DFT code divides it among the atoms, and another division would give other shares.", "zero_of_the_shifts": "The blank only adds HfO₂ to HfO₂, which should shift nothing, yet its vacuum step lies 0.26 ± 0.05 V from that of the stack with no layer, for an unknown cause. So the zero of these shifts is unsure by about that much, and those from the blank were mostly more negative than the measured ones.", "threshold_shift_of_all_cells_V": {"mean": -1.422, "standard_error": 0.084, "cells": 125, "mean_from_the_stack_with_no_layer": -1.171}, "r2SCAN": {"vacuum_step_hafnia_less_silica_eV": -1.856, "slab_gap_eV": 3.276, "highest_filled_state_shares": {"O": 0.79, "Si": 0.04, "Hf": 0.02, "Rb": 0.0, "Bi": 0.16}, "lowest_empty_state_shares": {"O": 0.42, "Si": 0.0, "Hf": 0.18, "Rb": 0.02, "Bi": 0.39}, "threshold_shift_V": 0.487, "largest_force_left_eV_per_angstrom": 0.105, "dopants": {"Bi": {"effective_coordination_number": 3.79, "oxygen_bond_angstrom": 2.21, "share_of_its_oxygens_on_Si": 0.35, "share_of_its_oxygens_on_Hf": 0.71}, "Rb": {"effective_coordination_number": 6.29, "oxygen_bond_angstrom": 3.009, "share_of_its_oxygens_on_Si": 0.38, "share_of_its_oxygens_on_Hf": 0.69}}, "Si_O_Si_bridges": 44, "oxygens_on_one_Si": 8, "O_O_bonds": 0}, "structure_from_the_learned_potentials": {"cell_angstrom": [10.5, 10.5, 30.0], "elements": "O O Si O O O O Si Si O O Si O O O Si O O Si Si Si O O Si O O O Si O O Si Si O O O O O Si Si O O O Si Si O O Si O O Si O O O O O O O O O Si O Si Si O O O O Si Si O O Si Hf O O O Hf Hf O O O Hf O Hf O Hf Hf O O Hf Hf O O O O Hf O O O O Hf Hf O Hf Hf O O O O O O O O O Hf Hf Hf Hf O O O O O Hf O O Hf O O O O Hf O O O Hf Hf O O O Hf O O O O Rb Bi O Rb O Rb O O O Bi Bi O O Bi Rb", "tags": "1000101110101100011011011111001100111011010100010001010111100101000010001122121211112122222221222112121221121122111212221221111111121222112212211111111111111111", "positions_angstrom": [[1.266, 2.888, 12.35], [0.514, 7.755, 8.284], [7.578, 5.099, 6.323], [5.448, 2.96, 7.677], [1.745, 0.158, 15.32], [6.96, 9.418, 6.106], [1.144, 0.344, 12.67], [0.418, 3.746, 13.434], [2.716, 0.5, 9.783], [1.35, 4.02, 5.738], [2.899, 9.181, 13.439], [0.034, 3.964, 6.723], [1.363, 1.268, 10.269], [5.41, 9.182, 12.274], [3.249, 5.728, 5.969], [6.077, 6.374, 8.577], [7.47, 6.648, 5.749], [10.113, 6.023, 10.216], [0.576, 1.51, 11.694], [3.808, 7.034, 6.733], [6.135, 2.988, 10.855], [9.948, 2.883, 14.382], [5.039, 7.69, 5.904], [9.362, 8.137, 13.486], [1.716, 5.837, 11.972], [9.498, 1.596, 11.742], [7.343, 2.348, 9.95], [5.806, 5.781, 11.556], [6.71, 7.757, 8.01], [0.316, 5.029, 7.914], [7.825, 0.832, 9.555], [3.786, 9.192, 12.011], [4.504, 6.445, 8.107], [2.979, 3.756, 7.81], [1.341, 4.389, 14.623], [3.474, 10.488, 11.122], [7.817, 9.267, 20.76], [4.164, 3.02, 8.634], [0.118, 6.004, 11.754], [0.02, 9.088, 14.205], [4.05, 3.232, 5.486], [2.129, 6.16, 9.514], [5.555, 2.891, 6.071], [1.443, 9.917, 13.921], [9.461, 0.794, 8.917], [3.743, 1.508, 9.042], [9.966, 0.881, 7.387], [7.465, 10.333, 10.797], [0.534, 10.145, 7.075], [2.902, 4.169, 6.219], [2.411, 9.718, 8.814], [6.212, 6.503, 10.164], [6.595, 4.036, 5.559], [6.661, 4.388, 11.539], [0.008, 2.388, 7.111], [7.138, 0.138, 13.561], [8.106, 8.604, 12.585], [4.181, 5.546, 11.446], [3.27, 7.914, 11.171], [0.559, 6.25, 8.925], [9.084, 4.483, 6.157], [6.99, 9.731, 12.227], [1.488, 8.949, 7.729], [4.837, 3.546, 10.004], [8.576, 0.774, 6.577], [6.12, 1.372, 5.896], [6.996, 5.216, 7.858], [7.029, 0.372, 6.832], [2.874, 6.36, 10.958], [2.605, 8.134, 6.843], [6.599, 0.377, 8.456], [6.583, 7.89, 6.385], [8.92, 5.519, 18.168], [2.809, 9.389, 20.884], [6.468, 5.567, 24.506], [1.549, 0.319, 22.7], [6.454, 3.745, 20.114], [2.66, 9.066, 22.982], [8.753, 7.228, 14.693], [9.326, 3.817, 22.501], [0.465, 5.492, 17.143], [0.216, 3.617, 16.24], [5.252, 5.232, 19.717], [9.814, 3.636, 20.54], [4.026, 2.069, 24.47], [3.226, 8.497, 18.882], [0.074, 0.316, 24.087], [4.079, 0.32, 22.506], [9.274, 2.068, 24.461], [2.663, 2.069, 22.991], [7.91, 5.566, 22.978], [9.273, 5.572, 24.457], [6.469, 9.062, 24.506], [2.121, 7.125, 19.731], [1.217, 2.067, 24.514], [5.324, 0.313, 24.091], [4.076, 3.816, 22.507], [0.073, 9.258, 20.837], [2.232, 8.391, 17.172], [6.795, 3.814, 22.699], [5.43, 5.62, 17.6], [5.323, 7.314, 24.084], [2.682, 1.766, 20.905], [5.324, 3.815, 24.092], [7.912, 2.066, 22.984], [5.332, 2.135, 20.021], [5.115, 9.465, 19.614], [1.546, 3.817, 22.701], [0.444, 5.231, 20.751], [6.054, 5.882, 15.723], [9.324, 7.316, 22.495], [6.796, 0.315, 22.696], [4.808, 7.46, 18.174], [7.264, 6.672, 18.066], [8.039, 2.404, 17.174], [0.071, 3.817, 24.089], [8.861, 0.392, 20.112], [2.66, 5.568, 22.984], [1.216, 5.569, 24.508], [9.328, 0.32, 22.499], [7.892, 0.856, 18.454], [4.074, 7.314, 22.5], [6.469, 2.063, 24.51], [4.284, 0.587, 20.423], [9.598, 3.581, 18.549], [8.009, 2.228, 20.851], [1.318, 0.248, 20.364], [5.802, 2.059, 12.114], [9.731, 7.165, 18.933], [6.185, 6.483, 12.94], [2.734, 0.188, 18.726], [0.071, 7.316, 24.081], [8.15, 5.014, 20.392], [1.543, 7.317, 22.689], [4.026, 9.064, 24.456], [7.91, 9.065, 22.976], [1.236, 0.781, 17.162], [8.739, 4.425, 16.356], [6.794, 7.316, 22.689], [1.218, 9.063, 24.506], [0.325, 7.255, 20.526], [9.275, 9.067, 24.452], [4.024, 5.569, 24.462], [6.799, 3.848, 18.131], [0.059, 0.109, 18.701], [3.79, 2.907, 13.907], [7.777, 2.104, 13.402], [3.536, 5.358, 16.985], [8.942, 9.039, 16.894], [9.923, 1.687, 16.641], [2.654, 4.144, 19.351], [9.961, 4.814, 12.624], [7.089, 2.086, 15.538], [1.787, 2.625, 17.094], [7.526, 5.464, 14.369], [2.027, 6.517, 16.118], [0.008, 1.766, 20.644], [10.274, 7.406, 12.395], [6.374, 7.715, 19.923], [5.339, 8.697, 15.218]]}, "structure_after_r2SCAN": {"cell_angstrom": [10.5, 10.5, 30.0], "elements": "O O Si O O O O Si Si O O Si O O O Si O O Si Si Si O O Si O O O Si O O Si Si O O O O O Si Si O O O Si Si O O Si O O Si O O O O O O O O O Si O Si Si O O O O Si Si O O Si Hf O O O Hf Hf O O O Hf O Hf O Hf Hf O O Hf Hf O O O O Hf O O O O Hf Hf O Hf Hf O O O O O O O O O Hf Hf Hf Hf O O O O O Hf O O Hf O O O O Hf O O O Hf Hf O O O Hf O O O O Rb Bi O Rb O Rb O O O Bi Bi O O Bi Rb", "tags": "1000101110101100011011011111001100111011010100010001010111100101000010001122121211112122222221222112121221121122111212221221111111121222112212211111111111111111", "positions_angstrom": [[1.256, 2.912, 12.29], [0.514, 7.755, 8.284], [7.578, 5.099, 6.323], [5.448, 2.96, 7.677], [1.755, 0.218, 15.247], [6.96, 9.418, 6.106], [1.129, 0.367, 12.62], [0.422, 3.772, 13.38], [2.712, 0.506, 9.769], [1.35, 4.02, 5.738], [2.876, 9.191, 13.397], [0.034, 3.964, 6.723], [1.36, 1.281, 10.226], [5.402, 9.19, 12.247], [3.249, 5.728, 5.969], [6.077, 6.374, 8.577], [7.47, 6.648, 5.749], [10.109, 6.048, 10.209], [0.569, 1.532, 11.642], [3.808, 7.034, 6.733], [6.133, 2.992, 10.841], [9.952, 2.913, 14.328], [5.039, 7.69, 5.904], [9.364, 8.162, 13.459], [1.716, 5.862, 11.96], [9.491, 1.608, 11.681], [7.343, 2.359, 9.936], [5.799, 5.784, 11.552], [6.71, 7.757, 8.01], [0.316, 5.029, 7.914], [7.829, 0.84, 9.549], [3.779, 9.196, 11.979], [4.504, 6.445, 8.107], [2.979, 3.756, 7.81], [1.354, 4.425, 14.556], [3.467, 10.5, 11.11], [7.822, 9.345, 20.66], [4.164, 3.02, 8.634], [0.122, 6.039, 11.74], [0.009, 9.133, 14.178], [4.05, 3.232, 5.486], [2.128, 6.158, 9.501], [5.555, 2.891, 6.071], [1.436, 9.948, 13.87], [9.461, 0.794, 8.917], [3.743, 1.508, 9.042], [9.966, 0.881, 7.387], [7.464, 10.344, 10.79], [0.534, 10.145, 7.075], [2.902, 4.169, 6.219], [2.411, 9.718, 8.814], [6.216, 6.495, 10.161], [6.595, 4.036, 5.559], [6.648, 4.386, 11.544], [0.008, 2.388, 7.111], [7.147, 0.124, 13.55], [8.106, 8.599, 12.545], [4.176, 5.546, 11.436], [3.283, 7.914, 11.14], [0.559, 6.25, 8.925], [9.084, 4.483, 6.157], [6.984, 9.727, 12.207], [1.488, 8.949, 7.729], [4.835, 3.553, 10.0], [8.576, 0.774, 6.577], [6.12, 1.372, 5.896], [6.996, 5.216, 7.858], [7.029, 0.372, 6.832], [2.875, 6.362, 10.94], [2.605, 8.134, 6.843], [6.599, 0.377, 8.456], [6.583, 7.89, 6.385], [8.944, 5.621, 18.084], [2.829, 9.477, 20.779], [6.482, 5.656, 24.399], [1.563, 0.408, 22.593], [6.455, 3.831, 20.049], [2.674, 9.155, 22.875], [8.755, 7.249, 14.659], [9.34, 3.906, 22.395], [0.479, 5.576, 17.053], [0.222, 3.682, 16.174], [5.252, 5.31, 19.647], [9.818, 3.712, 20.438], [4.04, 2.158, 24.363], [3.23, 8.564, 18.781], [0.088, 0.404, 23.98], [4.093, 0.408, 22.399], [9.289, 2.157, 24.354], [2.677, 2.157, 22.884], [7.924, 5.655, 22.871], [9.287, 5.66, 24.35], [6.484, 9.151, 24.4], [2.126, 7.211, 19.654], [1.231, 2.156, 24.407], [5.339, 0.402, 23.984], [4.091, 3.905, 22.4], [0.09, 9.343, 20.756], [2.225, 8.448, 17.084], [6.81, 3.903, 22.592], [5.434, 5.66, 17.524], [5.337, 7.403, 23.978], [2.698, 1.846, 20.799], [5.338, 3.904, 23.985], [7.926, 2.155, 22.877], [5.35, 2.216, 19.951], [5.127, 9.537, 19.498], [1.56, 3.906, 22.594], [0.434, 5.317, 20.643], [6.076, 5.877, 15.663], [9.338, 7.404, 22.388], [6.81, 0.404, 22.59], [4.802, 7.515, 18.068], [7.264, 6.746, 17.978], [8.025, 2.474, 17.096], [0.085, 3.905, 23.983], [8.867, 0.467, 20.015], [2.674, 5.657, 22.877], [1.23, 5.658, 24.401], [9.342, 0.409, 22.392], [7.884, 0.923, 18.364], [4.088, 7.403, 22.393], [6.483, 2.152, 24.404], [4.294, 0.664, 20.31], [9.596, 3.673, 18.449], [8.023, 2.316, 20.751], [1.326, 0.333, 20.264], [5.809, 2.05, 12.092], [9.727, 7.272, 18.852], [6.176, 6.504, 12.924], [2.74, 0.263, 18.622], [0.085, 7.405, 23.975], [8.151, 5.096, 20.305], [1.557, 7.406, 22.583], [4.04, 9.153, 24.35], [7.924, 9.154, 22.869], [1.228, 0.849, 17.079], [8.741, 4.498, 16.278], [6.808, 7.405, 22.582], [1.232, 9.152, 24.4], [0.326, 7.344, 20.444], [9.289, 9.156, 24.345], [4.039, 5.658, 24.355], [6.784, 3.909, 18.059], [0.057, 0.176, 18.612], [3.797, 2.868, 13.922], [7.782, 2.094, 13.337], [3.54, 5.414, 16.901], [8.884, 9.142, 16.807], [9.917, 1.761, 16.581], [2.657, 4.226, 19.269], [9.955, 4.846, 12.596], [7.069, 2.177, 15.464], [1.791, 2.689, 17.02], [7.553, 5.465, 14.318], [2.047, 6.584, 16.022], [0.016, 1.85, 20.544], [10.299, 7.445, 12.38], [6.369, 7.786, 19.816], [5.361, 8.623, 15.118]]}, "run_times": ["melt and quench of 2 cells with the learned potential PET-MAD, 64 runs (160 atoms): 1,852 to 6,949 s each on 4 vCPUs (AMD EPYC, Intel Xeon).", "r²SCAN relaxation, 125 runs (160 atoms): 99 to 931 s each on 16 vCPUs (AMD EPYC, Intel Xeon).", "HSE06 single point, 3 runs (160 atoms): 389 to 431 s each on 16 vCPUs (AMD EPYC)."]}